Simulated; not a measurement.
{"formula": "Zr2Mn4Al3C3", "space_group": "C2/c", "property": "magnetic moments under pressure", "method": {"name": "r²SCAN, from cells of slightly less and more volume with the shape and atoms relaxed, at 0 K", "program": "dft", "known_error": "In our tests of r²SCAN on three strongly magnetic metals, the net moment's fall with pressure was within 12% of the measured one in two of them, but three times too small in YFe₂, and in 29 crystals whose d ln m/d ln V was 1 or more, another meta-GGA found no magnetic order in half, and typically differed by a factor of two in the rest."}, "notes": ["r²SCAN can give V, Cr or Mn moments that are too large, or that the real metal lacks, and may then make it far too soft. In one test, on ten metals in which a third or more of the atoms were of those elements and had at least 1 μB, three bulk moduli were 24 to 43% below the measured ones, and the rest within 18%.", "The remaining notes are on the crystal's structure and ground state.", "A non-collinear magnetic order, of which none was calculated, may be lower.", "r²SCAN can give a metal moments that are too large, or that the real one lacks, and can choose the wrong order."], "structure": {"cell": {"a": 9.081, "b": 5.246, "c": 13.139, "beta": 103.26}, "sites": [["Zr", "8f", 0.0443, 0.0851, 0.8872], ["Mn", "8f", 0.1079, 0.4097, 0.0763], ["Mn", "8f", 0.2251, 0.4151, 0.423], ["Al", "4e", 0, 0.4234, 0.25], ["Al", "8f", 0.2462, 0.1593, 0.2497], ["C", "4c", 0.25, 0.25, 0], ["C", "8f", 0.0876, 0.2566, 0.5009]], "relaxed_in": "r²SCAN", "starting_structure": "a calculated one from the Open Quantum Materials Database"}, "values": {"log_moment_slope_with_log_volume": 1.86, "hydrostatic_bulk_modulus_GPa": 135}, "ground_state": {"method": "r²SCAN", "program": "dft", "energy_above_hull_meV_per_atom": 59, "magnetic_order": "antiferromagnetic"}, "notes_on_the_results": {"notes": ["With 2% less and more volume (steps of 0.02 in ln V), and the shape and atoms relaxed, in the same magnetic order, the pressure changes by +2.84 and −2.57 GPa, which is a bulk modulus of 135 GPa. Each 1% of volume changes a by 0.31%, b by 0.33% and c by 0.36%, and the angles too.", "The integral of the spin density's size, which is 0.96 μB per atom, changes by −3.77% when squeezed and by +3.66% when stretched, so d ln m/d ln V is 1.86."]}, "run_times": {"this_property": ["r²SCAN relaxation in a fixed cell, 7 runs (48 atoms, 144 k-points, spin-polarised): from 2.3 min (3 steps) to 9.8 min (5 steps) on 16 vCPUs, summing to 37 min."]}}